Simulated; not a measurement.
{"formula": "Sr2Mg12In7", "space_group": "P-3", "property": "orbital make-up of the electronic states", "method": {"name": "r²SCAN, with Löwdin's projections of the states", "program": "our DFT code", "known_error": "In our tests on 61 crystals, our DFT code and VASP agreed within 0.05 eV on a centre and 1 point on a share nine times in ten, but another choice of orbitals often changes a share by 10 to 60% of itself, and typically moves a centre by 0.1 eV, or by 0.3 for an early metal's d and 0.7 for a metal's p."}, "notes": ["Our DFT code projects the states on free atoms' orbitals, made orthogonal by Löwdin's method, and our own script averages over energy, so counts and shares are approximate.", "A shell's centre is the mean energy of the middle 80% of its filled states, over all its element's atoms, and its marks are the means around their 10% and 90% points. Its count includes its share of the bonds, so a formally empty shell has one too.", "Energies are from the Fermi level, and states are counted down to −17 eV. A shell may have gaps between its marks, so its centre is a mean and needn't be a level. Weight in a distant band can pull a mark far out, and the centre too.", "Densities of states are of both spins, and are converged to about 5%, except beside narrow peaks and in dips. Those at the Fermi level are averaged over about 0.1 eV, so beside a steep edge they take in its tail.", "The rest of the states lies in shells that aren't named, such as most elements' outer s, or in no orbital, as between the atoms. Most metals' empty p shells aren't projected on, so their neighbours' counts and shares take in part of that weight.", "The empty d shell of Sr is projected on for the shares, and not for the counts.", "The d shell of Sr is wide enough to take in part of the neighbours' states, so its weight at the Fermi level can be too high.", "These states are calculated without spin–orbit coupling, which would split In 5p."], "structure": {"cell": {"a": 11.754, "c": 4.545}, "sites": [["Sr", "2d", "1/3", "2/3", 0.2441], ["Mg", "6g", 0.0457, 0.4297, 0.7488], ["Mg", "6g", 0.113, 0.2656, 0.2517], ["In", "1a", 0, 0, 0], ["In", "6g", 0.1288, 0.7113, 0.7476]], "relaxed_in": "r²SCAN", "starting_structure": "a calculated one from the Alexandria database"}, "values": {"filled_shells": {"In 5s": {"electrons_per_atom": 1.7, "centre_eV": -5.63, "lower_mark_eV": -7.2, "upper_mark_eV": -2.2}, "In 5p": {"electrons_per_atom": 3.6, "centre_eV": -1.85, "lower_mark_eV": -4.0, "upper_mark_eV": -0.3}}, "states_at_the_fermi_level_per_eV_per_atom": 0.48, "mean_states_per_eV_per_atom_in_ranges_from_the_fermi_level": {"−1.5 to 0 eV": 0.47, "−0.3 to 0 eV": 0.49, "0 to 0.3 eV": 0.38, "0 to 1.5 eV": 0.32}, "shares_at_the_fermi_level_percent": {"In 5p": 69, "Sr 4d": 10, "In 5s": 3, "the rest": 18}, "states_at_the_fermi_level_per_eV_per_atom_of_its_element": {"Sr 4d": 0.5, "In 5s": 0.043, "In 5p": 1.0}}, "ground_state": {"method": "r²SCAN", "program": "our DFT code", "energy_above_hull_meV_per_atom": 29, "magnetic_order": "none"}, "notes_on_the_results": {"notes": ["Within 1.5 eV of the Fermi level the density of states, per eV and atom and averaged over about 0.1 eV, is highest (0.51) at −0.30 eV. Within 1.5 eV of the Fermi level it is lowest (0.24) at +0.60 eV."]}, "run_times": {"this_property": ["Our DFT code, r²SCAN single point with density of states, 2 runs (21 atoms, 128 k-points, 735-point k-mesh for the density of states): 61 to 68 s each on 16 vCPUs (AMD EPYC).", "Of these, the runs added for the analysis of the shells (methods run: r²SCAN) used 18 vCPU-minutes.", "Of these, the runs added for the analysis of the Fermi level (methods run: r²SCAN) used 16 vCPU-minutes.", "A calculation may also rest on runs that weren't added for it."]}}